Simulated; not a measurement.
{"formula": "MnTe", "space_group": "F-43m", "property": "lattice thermal conductivity", "of": {"temperature_K": 600}, "method": {"name": "the phonons' Boltzmann equation with three-phonon, four-phonon and isotope scattering but none by spins, and wave-like tunnelling between branches, on forces from r²SCAN+rVV10", "program": "The DFT code, phono3py 4.13 and FourPhonon 1.3, with our own scripts for the force constants", "known_error": "In our tests near 300 K, some in PBEsol, crystals that were too anharmonic for this method or had imaginary modes came out at 0.3 to 4 times the measured value."}, "notes": ["Wavevectors q are in the reciprocal axes of the conventional cell.", "The values leave out spin–orbit coupling.", "The remaining notes are on the crystal's structure and ground state.", "Without a U, the gap in r²SCAN+rVV10 of a compound with moments on an open d shell can be several times too narrow.", "With spin–orbit coupling a gap in r²SCAN+rVV10 is usually too narrow, so it needn't be nearer the real one than the gap without.", "r²SCAN+rVV10 can choose the wrong magnetic order, or give one to a crystal that really has none."], "caution": "Some of these results are doubtful; see the notes after them.", "structure": {"cell": {"a": 6.272}, "sites": [["Mn", "4a", 0, 0, 0], ["Te", "4c", 0.25, 0.25, 0.25]], "relaxed_in": "r²SCAN+rVV10", "starting_structure": "a calculated one from the Open Quantum Materials Database"}, "values": {"conductivity_W_per_m_K": null}, "ground_state": {"method": "r²SCAN+rVV10", "program": "dft", "energy_above_hull_meV_per_atom": 29, "magnetic_order": "antiferromagnetic"}, "notes_on_the_results": {"notes": ["The conductivity isn't settled, since in displacements as large as thermal motion's at 600 K the cubic forces are 35.4% of the harmonic ones, and we trust force constants of the lattice at rest only up to 30%. Its phonons' widths are on average 4.8% of their frequencies. The fitted force constants give no imaginary phonon.", "The solution itself came to 3.20 W/(m K), as a mean over directions. That and the figures below may be far off, and count as no values. In our tests, crystals that were too anharmonic mostly came out at 0.4 to 0.9 times their measured conductivities, but CuI at 4 times. The force constants were fitted to the forces in 54 randomly displaced supercells, with Born charges found by perturbation theory with PBEsol+U, on the crystal as relaxed in that, with a U of 3.9 eV on Mn.", "The forces are those of the antiferromagnetic state that was calculated, at 0 K. Its spins then have less symmetry than the crystal, so the fit averages the force constants over their domains, and misses the harmonic forces by 3.0%. Heat that the spins carry is left out, and so is their scattering of phonons. That scattering would lower the lattice's part, above all where the spins are disordered. In our test at 300 K, MnF₂, MnO and MnTe, and NiO and Fe₂O₃ with a U, came out at 0.7 to 1.4 times their measured conductivities, but Cr₂O₃ at 3.4 times.", "The heat capacity is 1.33 MJ/(m³ K). In displacements as large as classical thermal motion's, the cubic forces are 35% of the harmonic ones. The strongest bonds set that figure, which says little of a loosely held atom. Over all the modes, most of which carry little heat, the phonons' widths are on average 4.8% of their frequencies, and would be 0.8% without four-phonon scattering. Four-phonon collisions make 59% of the scattering of those that carry the heat.", "Half of the heat is carried by phonons below 25 cm⁻¹, and nine tenths below 57, in a spectrum that reaches 216 and whose widest gap runs from 126 to 182. Half is carried by free paths of over 85 nm, in modes that hold 0.57% of the heat capacity. Half is carried by phonons that are faster than 1.6 km/s, and half by those that live longer than 49 ps. These medians follow whichever modes still carry the heat, so more scattering can raise them.", "By frequency, in steps of 10 cm⁻¹ from zero, the shares of the heat are 9, 30, 22, 14, 11, 6, 2, 1 and 1%, with 4% above 90. By branch, counted from the lowest at each wavevector, they are 24, 30, 45, 0, 0 and 1%.", "These are the 8 modes with the largest shares of the heat on this mesh of 9,261 wavevectors, each with its number of equivalent wavevectors, its frequency, speed and lifetime, and their joint share: branch 3 at q = (1/21, 1/21, 1/21), ×8, 16 cm⁻¹, 3.7 km/s, 230 ps, 10.5%; branch 3 at q = (1/7, 1/21, 1/21), ×24, 29 cm⁻¹, 3.4 km/s, 68 ps, 5.7%; branch 3 at q = (2/21, 0, 0), ×6, 17 cm⁻¹, 3.2 km/s, 160 ps, 4.0%; branch 3 at q = (2/21, 2/21, 0), ×12, 24 cm⁻¹, 3.4 km/s, 83 ps, 3.7%; branch 2 at q = (2/21, 0, 0), ×6, 8 cm⁻¹, 1.6 km/s, 360 ps, 2.3%; branch 1 at q = (2/21, 0, 0), ×6, 8 cm⁻¹, 1.6 km/s, 360 ps, 2.3%; branch 1 at q = (1/7, 1/21, 1/21), ×24, 13 cm⁻¹, 1.6 km/s, 130 ps, 2.3%; branch 2 at q = (1/7, 1/21, 1/21), ×24, 13 cm⁻¹, 1.6 km/s, 110 ps, 2.1%. The modes nearest Γ also stand for the longer waves that the mesh misses, so their shares, and those of the lowest frequencies, depend on the mesh. The four-phonon rates are sampled at random, so the lifetime and share of a mode that is scattered mostly that way can be far off.", "It would be 1% higher with one isotope of each element, and 1% higher by relaxation times. Tunnelling between modes gives 3% of it, or 0.10 W/(m K), which is left out of the shares of the heat above. Our own correction for the longest sound waves, which phono3py's mesh samples poorly, gives 11% of the conductivity. In grains of 100 nm, whose walls scatter every phonon, it is 1.70 W/(m K), or 53% as much. That includes 0.08 W/(m K) of tunnelling, which was calculated again with the walls' scattering added to the modes' widths. Of the heat in those grains, tunnelling aside, half is carried below 37 cm⁻¹ and nine tenths below 79, and the lowest three branches carry 99%. Tunnelling isn't calculated again for the mean value with one isotope of each element, but is held at 0.10 W/(m K). No value is given without four-phonon scattering, since it came out over three times as high or unphysical, as can happen where a mode has almost no three-phonon decay on the mesh.", "By the fitted force constants, the lowest optical mode at Γ is 190 cm⁻¹, with 70% of its kinetic energy on Mn and 30% on Te; and the lowest mode of the waves that double the cell, at L, is 34 cm⁻¹, moving the atoms mostly across the wavevector, with 69% of its kinetic energy on Te and 31% on Mn. Under 40 cm⁻¹ the fit can be off by tens of cm⁻¹, and can hide a weak instability. A mode can be low because its atoms are heavy, so these shares needn't show which atom is held most loosely.", "At 600 K its phonons are strongly damped. Heat then also shifts their frequencies, which is left out, and can change the value by a third or more.", "A separate calculation of its harmonic spectrum, by frozen waves, found no imaginary mode at its own wavevectors.", "The remaining notes are on the crystal's structure and ground state.", "The crystal lies 29 meV per atom above another structure of this formula, one from our own calculations in space group P4/nmm.", "Another structure of this formula, a measured one (COD 1537607) in space group P6_3/mmc, lies 17 meV per atom below the crystal.", "In its magnetic order, a distortion strains the crystal by up to 0.4%, which is averaged out in the structure that is given."]}, "run_times": {"this_property": ["Drawing of randomly displaced supercells: 1 s on 4 vCPUs (AMD EPYC).", "r²SCAN+rVV10 single point, 58 runs (spin-polarised): from 13 s (24 atoms, 12 k-points) to 44 s (40 atoms, 16 k-points) on 16 vCPUs (AMD EPYC), summing to 23 min.", "PBEsol+U single point, 2 runs (8 atoms, spin-polarised): 8 s (36 k-points) and 12 s (147 k-points) on 4 vCPUs (AMD EPYC).", "PBEsol+U relaxation (8 atoms, 36 k-points, spin-polarised, 5 steps): 16 s on 4 vCPUs (AMD EPYC).", "PBEsol+U single point with band energies, 2 runs (8 atoms, 147 k-points, spin-polarised): 12 s (bands at 3 k-points) and 31 s (bands at 39 k-points) on 4 vCPUs.", "PBEsol+U DFPT permittivity and Born charges with their ground state (8 atoms, 75 k-points, further k-points of its own for the field's response, spin-polarised): 25 s on 16 vCPUs (AMD EPYC).", "phono3py and FourPhonon, phonon Boltzmann transport with three-phonon scattering and randomly sampled four-phonon processes, after a fit of force constants to given forces (2 atoms, 9,261 three-phonon q-points): 1.7 min on 16 vCPUs (AMD EPYC).", "Together these used 6.9 vCPU-hours."]}}